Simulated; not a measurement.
{"formula": "CuSiO3", "space_group": "Pmma", "property": "magnetic ordering temperature, exchange couplings and magnons", "method": {"name": "r²SCAN+rVV10 fit to collinear orders' energies, with a classical Monte Carlo", "program": "The DFT code and UppASD 6.0.2", "known_error": "On insulators in our tests, it came within a quarter of the measured ordering temperature for 8 of 17, and was mostly too high."}, "notes": ["These values belong to the calculated collinear order, which may well not be the real one, and another order would have others.", "The couplings are from the energies of collinear orders, with the relaxed crystal held. 17 runs were made, in cells of up to 40 atoms. The k-meshes have 36 to 80 points.", "The Curie–Weiss temperature is much rougher than an ordering temperature, and can have the wrong sign where couplings compete.", "With the same couplings, quantum spins S would have mean-field and Curie–Weiss temperatures (S + 1)/S times as large as these classical ones.", "The remaining notes are on the crystal's structure and ground state.", "A non-collinear magnetic order, of which none was calculated, may be lower.", "Without a U, the gap in r²SCAN+rVV10 of a compound with moments on an open d shell can be several times too narrow.", "r²SCAN+rVV10 can choose the wrong magnetic order, or give one to a crystal that really has none."], "caution": "Some of these results are doubtful; see the notes after them.", "values": {"neel_temperature_K": null}, "structure": {"cell": {"a": 8.579, "b": 2.833, "c": 4.612}, "sites": [["Cu", "2a", 0, 0, 0], ["Si", "2f", 0.25, 0.5, 0.4125], ["O", "2e", 0.25, 0, 0.6014], ["O", "4j", 0.0938, 0.5, 0.2165]], "relaxed_in": "r²SCAN+rVV10", "starting_structure": "a calculated one from the Materials Project"}, "ground_state": {"method": "r²SCAN+rVV10", "program": "dft", "energy_above_hull_meV_per_atom": 56, "magnetic_order": "antiferromagnetic"}, "notes_on_the_results": {"notes": ["The fit is too poor for any of the figures below to be given as a value. Such a misfit comes from couplings of more than two spins, from orbitals that are filled differently in different orders, or from longer couplings than could be fitted.", "They are fitted to E = −Σ J e·e over pairs of unit vectors, so a positive J favours parallel spins. There are 7 couplings, out to 6.9 Å, which take in those of longer bonds. Of the couplings, 6 are too small to tell from none, and taken as none. The fit has no separate term for one bond within that reach. The fit misses the energies by 0.78 meV per spin, where those energies span 3.7 meV per spin. The spins are Cu 1.0 μB, by the orders' net moments.", "The chief couplings in meV, each with the first atom's number of such neighbours: Cu–Cu −0.96 (2 at 4.29 Å).", "All of one atom's couplings add up to: Cu −1.91 meV.", "Cooled in UppASD, the model ends in a spiral or canted state, 1.9 meV per spin below this order. In that state the Cu–Cu pairs at 4.29 Å that are parallel in this order have a mean cosine of −1.00.", "In a classical Monte Carlo (UppASD) it is disordered even at a twenty-fifth of the 7.4 K of mean field, so no ordering temperature or magnons are given. Its couplings of over a twentieth of the strongest join the spins only into chains. The Curie–Weiss temperature is −7.4 K.", "The remaining notes are on the crystal's structure and ground state.", "An estimate puts this formula's other structure higher. It rests on a stored DFT result in the DFT code's r²SCAN, shifted by a fit to the scale of the DFT code's r²SCAN+rVV10. Only the shift depends on a structure that a learned potential relaxed."]}, "run_times": {"this_property": ["r²SCAN+rVV10 single point, 2 runs (40 atoms, 36 k-points, spin-polarised): 27 to 39 s each on 16 vCPUs.", "r²SCAN+rVV10 single point, 15 runs (spin-polarised): from 12 s (10 atoms, 80 k-points) to 44 s (20 atoms, 48 k-points) on 4 vCPUs (AMD EPYC), summing to 5.4 min.", "UppASD, classical Heisenberg Monte Carlo temperature scan with the model's ground state (8 spins and 8 couplings per cell, supercells of some thousands of spins): 42 s on 16 vCPUs (Intel Xeon).", "Together these used 50 vCPU-minutes."]}}